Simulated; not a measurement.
{"formula": "TlIn2NpCl6", "space_group": "C2/m", "property": "band gap", "method": {"name": "HSE06, without phonons or spin–orbit coupling", "program": "dft", "known_error": "We have no test on such magnets, and in our tests on four magnetic dioxides of actinides HSE06 missed the measured gap by 0.3 eV on average."}, "notes": ["Whether the gap is direct is judged in the zone of the magnetic cell, which is twice as large as the crystal's primitive cell and folds its bands.", "Spin–orbit coupling, which is left out, splits a partly filled f shell, and may change this gap markedly.", "The remaining notes are on the crystal's structure and ground state.", "A partly filled 5f shell has several states in r²SCAN, and a calculation can end in one that is up to 0.1 eV per atom above the lowest, with another gap and another ranking of the magnetic orders.", "The ground state's moments on neptunium are the spins alone, without the orbital moments that spin–orbit coupling brings. The real moments on neptunium, and their order, may be quite different, or they may vanish.", "r²SCAN puts the filled 5f levels of neptunium too high and the empty ones too low, so the real gap may be much wider than r²SCAN's, as it was by 1.5 to 2 eV in our tests of three dioxides.", "r²SCAN+rVV10 can choose the wrong magnetic order, or give one to a crystal that really has none."], "caution": "The crystal's structure or ground state is in some doubt; see the notes after the results.", "structure": {"cell": {"a": 12.778, "b": 7.359, "c": 8.095, "beta": 119.65}, "sites": [["Tl", "2a", 0, 0, 0], ["In", "4i", 0.2378, 0, 0.7081], ["Np", "2d", 0, 0.5, 0.5], ["Cl", "4i", 0.2848, 0, 0.1716], ["Cl", "8j", 0.0916, 0.2494, 0.3558]], "relaxed_in": "r²SCAN+rVV10", "starting_structure": "a calculated one from the Alexandria database"}, "values": {"band_gap_eV": 2.88, "gap_type": "indirect, but nearly direct", "least_direct_gap_eV": 2.91, "band_gap_with_spin_orbit_eV": null}, "ground_state": {"method": "r²SCAN+rVV10", "program": "dft", "energy_above_hull_meV_per_atom": 94, "band_gap_eV": 1.66, "band_gap_with_spin_orbit_eV": 1.35, "magnetic_order": "antiferromagnetic"}, "notes_on_the_results": {"notes": ["HSE06 with spin–orbit coupling isn't set up here for magnets. The change that the coupling makes in r²SCAN+rVV10 would leave a gap of 2.56 eV, but what it does to this partly filled shell there needn't hold in HSE06.", "The remaining notes are on the crystal's structure and ground state.", "Against the structure on which the magnetic orders were first compared, the lowest one's relaxation strains the crystal by up to 2.6% and shifts atoms by up to 0.09 Å."]}, "run_times": {"this_property": ["HSE06 single point with band energies, 2 runs (20 atoms, 15 k-points, bands at 6 k-points, spin-polarised): 12 to 15 min each on 32 vCPUs (Intel Xeon).", "PBEsol+U single point, 3 runs (20 atoms, 4 k-points, spin-polarised): 25 s to 3.2 min each on 4 vCPUs (Intel Xeon), summing to 5.0 min.", "PBEsol+U search for the lowest filling of the orbitals (20 atoms, 4 k-points, spin-polarised, light settings): 5.8 min on 4 vCPUs (Intel Xeon).", "Together these used 15 vCPU-hours."]}}